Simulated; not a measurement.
{"formula": "GeSb4Te4", "space_group": "P-3m1", "property": "orbital make-up of the electronic states", "method": {"name": "r²SCAN+rVV10, with Löwdin's projections of the states", "program": "our DFT code", "known_error": "In our tests on 61 crystals, our DFT code and VASP agreed within 0.05 eV on a centre and 1 point on a share nine times in ten, but another choice of orbitals often changes a share by 10 to 60% of itself, and typically moves a centre by 0.1 eV, or by 0.3 for an early metal's d and 0.7 for a metal's p."}, "notes": ["Our DFT code projects the states on free atoms' orbitals, made orthogonal by Löwdin's method, and our own script averages over energy, so counts and shares are approximate.", "A shell's centre is the mean energy of the middle 80% of its filled states, over all its element's atoms, and its marks are the means around their 10% and 90% points. Its count includes its share of the bonds, so a formally empty shell has one too.", "Energies are from the Fermi level, and states are counted down to −17 eV. A shell may have gaps between its marks, so its centre is a mean and needn't be a level. Weight in a distant band can pull a mark far out, and the centre too.", "Densities of states are of both spins, and are converged to about 5%, except beside narrow peaks and in dips. Those at the Fermi level are averaged over about 0.1 eV, so beside a steep edge they take in its tail.", "The rest of the states lies in shells that aren't named, such as most elements' outer s, or in no orbital, as between the atoms.", "These states are calculated without spin–orbit coupling, which would split Sb 5p and Te 5p."], "caution": "The crystal's structure or ground state is in some doubt; see the notes after the results.", "structure": {"cell": {"a": 4.278, "c": 17.508}, "sites": [["Ge", "1a", 0, 0, 0], ["Sb", "2d", "1/3", "2/3", 0.2088], ["Sb", "2d", "1/3", "2/3", 0.5439], ["Te", "2c", 0, 0, 0.306], ["Te", "2d", "1/3", "2/3", 0.9049]], "relaxed_in": "r²SCAN+rVV10", "starting_structure": "a calculated one from the Materials Project"}, "values": {"filled_shells": {"Ge 4s": {"electrons_per_atom": 1.9, "centre_eV": -7.89, "lower_mark_eV": -11.6, "upper_mark_eV": -1.7}, "Ge 4p": {"electrons_per_atom": 2.2, "centre_eV": null, "lower_mark_eV": null, "upper_mark_eV": -2.0}, "Sb 5s": {"electrons_per_atom": 1.9, "centre_eV": -9.45, "lower_mark_eV": -12.5, "upper_mark_eV": -3.5}, "Sb 5p": {"electrons_per_atom": 3.0, "centre_eV": -3.81, "lower_mark_eV": null, "upper_mark_eV": -1.5}, "Te 5s": {"electrons_per_atom": 1.8, "centre_eV": -11.82, "lower_mark_eV": -13.3, "upper_mark_eV": -7.3}, "Te 5p": {"electrons_per_atom": 4.2, "centre_eV": -3.38, "lower_mark_eV": -7.0, "upper_mark_eV": -1.3}}, "states_at_the_fermi_level_per_eV_per_atom": 0.033, "mean_states_per_eV_per_atom_in_ranges_from_the_fermi_level": {"−1.5 to 0 eV": 0.33, "−0.3 to 0 eV": 0.03, "0 to 0.3 eV": 0.1, "0 to 1.5 eV": 0.58}, "shares_at_the_fermi_level_percent": {"Sb 5p": 47, "Ge 4p": 24, "Te 5p": 21, "Te 5s": 3, "Sb 5s": 2, "the rest": 3}, "states_at_the_fermi_level_per_eV_per_atom_of_its_element": {"Ge 4s": 0.0, "Ge 4p": 0.07, "Sb 5s": 0.001, "Sb 5p": 0.035, "Te 5s": 0.002, "Te 5p": 0.015}}, "ground_state": {"method": "r²SCAN+rVV10", "program": "our DFT code", "energy_above_hull_meV_per_atom": 23, "magnetic_order": "none"}, "notes_on_the_results": {"notes": ["Part of Ge 4p lies far down, among the s bands, which pull its lower mark down to −11.1 eV, and can pull its centre too, which comes out at −4.38 eV, so neither is given as a value.", "Part of Sb 5p lies far down, among the s bands, which pull its lower mark down to −8.8 eV, so that isn't given as a value.", "Within 1.5 eV of the Fermi level the density of states, per eV and atom and averaged over about 0.1 eV, is highest (0.96) at +0.70 eV. Within 1.5 eV of the Fermi level it is lowest (0.015) at −0.05 eV.", "The remaining notes are on the crystal's structure and ground state.", "The ground state's bands, in r²SCAN+rVV10, touch or overlap only slightly, and that functional can close a real gap."]}, "run_times": {"this_property": ["Our DFT code, r²SCAN+rVV10 single point with density of states (9 atoms, 300 k-points, 1,296-point k-mesh for the density of states): 18 s on 16 vCPUs (AMD EPYC)."]}}